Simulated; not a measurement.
{"formula": "Er", "space_group": "P6_3/mmc", "property": "relaxed structure and ground state", "method": {"name": "B3LYP", "program": "our DFT code", "in_general": "The crystal is relaxed with density functional theory in our DFT code, a plane-wave PAW code, using B3LYP, a hybrid functional that was fitted to molecules, with a fifth of exact exchange, with spin. DFT starts from a learned potential's guess (PET-MAD or PET-OMat) where that lies near the starting structure, and from the starting structure too where the guess goes far. A few collinear magnetic orders are tried wherever a moment survives, and the relaxation keeps the starting symmetry unless such an order lowers it. All this is at 0 K, for perfectly ordered crystals, without zero-point energy, spin–orbit coupling, a Hubbard U or long-range dispersion forces. Here r²SCAN relaxes each crystal first and searches its magnetic orders. B3LYP then relaxes it again on a coarser k-mesh, and its energy is corrected to the usual mesh by the change that r²SCAN shows between the two. In HSE06, where we tested it, that leaves an error of about 2 meV per atom in an insulator, and up to 20 in a metal. Where both functionals give a crystal no moments and a gap of over 0.15 eV, and r²SCAN shows that the coarser mesh displaces its structure, that is corrected in the same way.", "caveats": ["Holding 4f in the core can leave false steps in formation energy against La and Lu, which keep it in the valence. We haven't measured them in B3LYP. A frozen 4f shell overstates the lanthanides' contraction. In our r²SCAN tests against measured cells, insulators' volumes were typically 2% too large with Pr or Nd and 1 to 2% too small with Dy to Tm, against 0.5% too large with Y, La or Lu.", "Our PAW files hold the 4f electrons of Er in the core, as those of a trivalent ion, so its 4f moments and levels are left out unless a method treats that shell by name."]}, "notes": ["Er is calculated as trivalent, with its 4f electrons held in the core, so their moment and levels are left out. Its PAW file is pslibrary's, regenerated by Quantum ESPRESSO 7.5's atomic code with an added f projector that was set by agreement with VASP.", "Holding 4f in the core can leave false steps in formation energy against La and Lu, which keep it in the valence. We haven't measured them in B3LYP. A frozen 4f shell overstates the lanthanides' contraction. In our r²SCAN tests against measured cells, insulators' volumes were typically 2% too large with Pr or Nd and 1 to 2% too small with Dy to Tm, against 0.5% too large with Y, La or Lu.", "B3LYP began from r²SCAN's result, and ran on a coarser k-mesh. Its energy is corrected to the usual mesh by the change that r²SCAN shows between the two, which in a metal leaves it uncertain by 5 to 20 meV per atom."], "caution": "Some of these results are doubtful; see the notes after them.", "values": {"volume_Å3_per_atom": 32.07, "density_g_per_cm3": 8.66, "formation_energy_eV_per_atom": -0.001, "band_gap_eV": 0.0, "magnetic_order_without_4f_moments": "ferromagnetic", "net_spin_moment_without_4f_moments_μB_per_formula_unit": 0.6, "largest_atomic_spin_moment_without_4f_moments_μB": 0.35}, "structure": {"cell": {"a": 3.594, "c": 5.733}, "sites": [["Er", "2c", "1/3", "2/3", 0.25]], "relaxed_in": "B3LYP", "starting_structure": "a measured one from the Crystallography Open Database", "before_relaxation": {"space_group": "P6_3/mmc", "cell": {"a": 3.559, "c": 5.587}, "sites": [["Er", "2c", "1/3", "2/3", 0.25]]}}, "measured": ["Measured at an unlisted temperature: a = 3.559 Å and c = 5.587 Å (Spedding et al., Acta Crystallographica, 1956; COD 9010995). The relaxed volume is 4.6% larger."], "notes_on_the_results": {"notes": ["Relaxed Er: space group P6_3/mmc, 2 atoms in the primitive cell, 32.07 Å³ per atom, 8.66 g/cm³", "Neighbours: Er has 12 Er (6 at 3.54 and 6 at 3.59 Å) [anticuboctahedron].", "Formation energy: −0.001 eV per atom, from hcp Er (space group P6_3/mmc, with weak ferromagnetic 5d moments in B3LYP).", "Magnetism: undecided, since its best parallel and opposed orders are too close to rank. The results here are for the one that is ferromagnetic, with a net moment of 0.60 μB per formula unit (μ₀M = 0.219 T). The moments within atomic spheres, whose radii are about 0.4 of each atom's shortest bond and so grow with it, are Er 0.35 μB. Er's 4f moment is left out, since its 4f electrons are held in the core. r²SCAN searched the magnetic orders from seven collinear starts, and its best with opposed spins was then relaxed in B3LYP too. In B3LYP that lies 10.1 meV per Er above parallel spins, give or take 20 on these k-meshes, which is too little to rank them. In r²SCAN itself, the best order with opposed spins lies 6.2 meV per Er above parallel spins.", "The d or f electrons can settle in several states. Started with a U on them, they end 23 meV per atom lower than from the usual start, which can lose such weak moments, before B3LYP moves any atom, and that state is given. The U itself isn't in the result. In a magnetic alloy or element, B3LYP has several states of the d orbitals, and one of lower symmetry may lie below this one. In our tests in HSE06 one did in four of eight such metals, by 0.04 to 0.21 eV per atom. Opposed spins can themselves lower the symmetry and reach such a state, so the difference between the two orders may be off by as much.", "r²SCAN had relaxed the crystal to 31.12 Å³ per atom.", "Band gap (B3LYP): none, so it is a metal."], "on_the_method": {"caveats": ["The U itself isn't in the result. In a magnetic alloy or element, B3LYP has several states of the d orbitals, and one of lower symmetry may lie below this one. In our tests in HSE06 one did in four of eight such metals, by 0.04 to 0.21 eV per atom. Opposed spins can themselves lower the symmetry and reach such a state, so the difference between the two orders may be off by as much."]}}, "run_times": {"this_calculation": ["Our DFT code, r²SCAN single point (2 atoms, 196 k-points, spin-polarised): 14 s on 4 vCPUs (Intel Xeon).", "Our DFT code, r²SCAN single point, 11 runs: from 6 s (2 atoms, 1,152 k-points, light settings) to 49 s (4 atoms, 1,800 k-points, spin-polarised) on 16 vCPUs (Intel Xeon), summing to 3.4 min.", "Our DFT code, r²SCAN single point, 6 runs (spin-polarised): from 9 s (2 atoms, 196 k-points) to 2.2 min (4 atoms, 576 k-points, light settings) on 16 vCPUs (Intel Xeon), summing to 7.1 min.", "Our DFT code, r²SCAN relaxation, 6 runs (spin-polarised): from 10 s (2 atoms, 1,764 k-points, 5 steps) to 23 s (2 atoms, 4,332 k-points, 4 steps) on 16 vCPUs (Intel Xeon), summing to 97 s.", "Our DFT code, r²SCAN relaxation (2 atoms, 1,764 k-points, spin-polarised, 6 steps): 34 s on 16 vCPUs (Intel Xeon).", "Our DFT code, B3LYP single point, 5 runs (spin-polarised): from 3.5 min (2 atoms, 968 k-points) to 22 min (4 atoms, 484 k-points) on 16 vCPUs (Intel Xeon), summing to 51 min.", "Our DFT code, B3LYP relaxation, 2 runs (spin-polarised, 4 steps): 11 min (2 atoms, 968 k-points) and 44 min (4 atoms, 484 k-points) on 16 vCPUs (Intel Xeon).", "Together these used 32 vCPU-hours."]}}